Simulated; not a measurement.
{"formula": "FeAlF6", "space_group": "R-3", "property": "band gap and magnetic moments under pressure", "method": {"name": "r²SCAN+U (U = 2.5 eV on Fe), from cells of slightly less and more volume with the shape and atoms relaxed, at 0 K", "program": "dft", "known_error": "In our tests of r²SCAN on nine mostly stiff crystals without moments, the gap's dE/d ln V was on average 1.0 eV from the measured one and its dE/dP 7 meV per GPa, though a soft crystal's error per GPa can be many times that, and those tests say nothing of a magnet's slopes."}, "notes": ["The remaining notes are on the crystal's structure and ground state.", "In our tests on five chlorides and bromides, the gap in r²SCAN with a U was up to 1.5 eV too narrow. We have tested no fluoride, whose gap may be several eV too narrow.", "r²SCAN+U can choose the wrong magnetic order, or give one to a crystal that really has none."], "caution": "Some of these results are doubtful; see the notes after them.", "structure": {"cell": {"a": 4.987, "c": 12.973}, "sites": [["Fe", "3a", 0, 0, 0], ["Al", "3b", 0, 0, 0.5], ["F", "18f", 0.013, 0.4046, 0.247]], "relaxed_in": "r²SCAN+U (U = 2.5 eV on Fe)", "starting_structure": "a calculated one from the Alexandria database"}, "values": {"gap_slope_with_pressure_meV_per_GPa": null, "gap_slope_with_log_volume_eV": null, "least_direct_gap_slope_with_log_volume_eV": 1.01, "log_moment_slope_with_log_volume": 0.0, "hydrostatic_bulk_modulus_GPa": 29.1}, "ground_state": {"method": "r²SCAN+U", "program": "dft", "energy_above_hull_meV_per_atom": 13, "band_gap_eV": 4.22, "magnetic_order": "antiferromagnetic"}, "notes_on_the_results": {"notes": ["With 2% less and more volume (steps of 0.02 in ln V), and the shape and atoms relaxed, in the same magnetic order, the pressure changes by +0.61 and −0.55 GPa, which is a bulk modulus of 29.1 GPa. Each 1% of volume changes a by 0.51% and c by −0.01%.", "The r²SCAN+U gap changes by −21 meV when squeezed and by +11 meV when stretched. Those make no single slope, as the top of the valence bands moves to another k-point when stretched. The squeezed side alone gives a dE/d ln V of 1.06 eV and the stretched side 0.57, and neither counts as a result.", "The least direct gap changes by −21 meV when squeezed and by +20 meV when stretched, so its dE/d ln V is 1.01 eV and its dE/dP is −34.7 meV per GPa.", "The integral of the spin density's size, which is 0.63 μB per atom, changes by −0.01% when squeezed and by 0.00% when stretched, so d ln m/d ln V is 0.00."]}, "run_times": {"this_property": ["r²SCAN+U relaxation in a fixed cell, 5 runs (16 atoms, 242 k-points, spin-polarised): from 11 s (1 step) to 21 s (4 steps) on 16 vCPUs (AMD EPYC), summing to 83 s.", "r²SCAN+U single point with band energies, 3 runs (16 atoms, 242 k-points, spin-polarised): from 10 s (bands at 34 k-points) to 15 s (bands at 33 k-points) on 16 vCPUs (AMD EPYC), summing to 37 s.", "Together these used 32 vCPU-minutes."]}}